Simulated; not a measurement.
{"formula": "CuMg2WO6", "space_group": "P2_1/c", "property": "pair of antisites", "of": {"defect": "Cu and Mg on each other's sites", "charge": 0}, "method": {"name": "r²SCAN supercell, relaxed in a fixed cell", "program": "dft", "known_error": "It wasn't checked against measurement; in our tests larger cells changed it by up to 0.52 eV, and may change it by more where the two atoms aren't neighbours or leave their sites."}, "notes": ["Two nearby atoms of unlike elements, from among Cu, Mg and W, were exchanged in an antiferromagnetic supercell of 80 atoms that repeats every 10.0 Å, and all atoms were relaxed in the fixed cell.", "Only the neutral defect was calculated, though in a crystal with a gap a charged one may cost less.", "The values leave out spin–orbit coupling.", "The remaining notes are on the crystal's structure and ground state.", "r²SCAN can choose the wrong magnetic order, or give one to a crystal that really has none."], "caution": "The crystal's structure or ground state is in some doubt; see the notes after the results.", "values": {"energy_to_exchange_two_nearby_atoms_eV": 0.32}, "structure": {"cell": {"a": 4.986, "b": 5.105, "c": 9.578, "beta": 119.97}, "sites": [["Cu", "2a", 0, 0, 0], ["Mg", "4e", 0.2029, 0.0407, 0.7198], ["W", "2d", 0.5, 0, 0.5], ["O", "4e", 0.1464, 0.1923, 0.4634], ["O", "4e", 0.205, 0.7107, 0.3884], ["O", "4e", 0.449, 0.1223, 0.3014]], "relaxed_in": "r²SCAN", "starting_structure": "a calculated one from the Materials Project"}, "ground_state": {"method": "r²SCAN", "program": "dft", "energy_above_hull_meV_per_atom": 90, "magnetic_order": "antiferromagnetic"}, "notes_on_the_results": {"notes": ["The cheapest pair is Cu–Mg (3.31 Å), whose exchange takes 0.32 eV.", "The mean distance to the atoms that were nearest to each site goes from 1.84 to 1.95 Å with Mg on Cu's site (2 O) and from 2.08 to 2.06 Å with Cu on Mg's site (5 O, which end at 1.94 to 2.27 Å). The distances that shorten by 0.4 Å or more, to under 3.6 Å, are 1 Mg–O from 2.70 to 2.08 Å, 1 Mg–Mg from 3.52 to 2.86 Å, 1 Mg–O from 3.11 to 2.15 Å, 1 Mg–W from 3.57 to 3.15 Å and 1 Mg–O from 3.71 to 3.15 Å. One Mg atom moves by 0.8 Å.", "The exchanged atoms' moments: Cu +0.7 μB, against +0.6 on its own site. Each is counted in a sphere whose size follows the atom's shortest bond, so part of a change can come from that. The crystal's gap in r²SCAN is 1.49 eV, and the swap leaves no level deep in it, and no free electrons or holes. Its filled levels lie up to about 0.3 eV above the valence band.", "One Cu lies 5.8 Å away, about as far as the supercell reaches, yet its bond to one O, which is 5.4 Å from the defect, goes from 2.11 to 2.00 Å. So the distortion may be that of the defect and its copies together, and a lone one's may differ. A learned potential (PET-OMat) gave DFT its first guesses. It also pushed the atoms around this pair to look for other minima, and the lowest that it reached in that way led DFT to a higher form. Also relaxed: Cu–Mg (2.97 Å) from a pushed guess, 0.02 eV higher; Cu–Mg (3.31 Å) from a pushed guess, 0.10 eV higher; Cu–Mg (2.97 Å) from its first guess, 0.11 eV higher. Further pairs were relaxed only with that potential, which puts Mg–W (3.06 Å), Cu–W (3.57 Å), Mg–W (3.13 Å) and Mg–W (3.31 Å) higher, though it can misrank them.", "The remaining notes are on the crystal's structure and ground state.", "Without a U, the gap in r²SCAN of a compound with moments on an open d shell can be several times too narrow."]}, "run_times": {"this_property": ["The learned potential PET-OMat, relaxations of a supercell with an antisite pair (80 atoms, 6 defect positions): 1.7 min on 16 vCPUs (AMD EPYC).", "r²SCAN relaxation in a fixed cell, 5 runs (80 atoms, 6 k-points, spin-polarised): from 50 s (6 steps) to 1.7 min (8 steps) on 16 vCPUs (Intel Xeon), summing to 6.7 min.", "r²SCAN single point, 9 runs (spin-polarised): from 24 s (80 atoms, 6 k-points) to 1.8 min (80 atoms, 24 k-points) on 16 vCPUs, summing to 8.2 min.", "r²SCAN single point (40 atoms, 12 k-points, spin-polarised): 74 s on 4 vCPUs (Intel Xeon).", "Together these used 4.5 vCPU-hours.", "Its runs, timed or not, include those on the perfect crystal."]}}